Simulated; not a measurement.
{"formula": "LiP", "space_group": "P2_1/c", "property": "refractive index and optical absorption", "method": {"name": "r²SCAN by independent particles, moved to HSE06's gap, without excitons, local fields, phonons or spin–orbit coupling", "program": "dft", "known_error": "In our tests on 54 crystals with direct gaps over 1.2 eV, it missed the refractive index measured below the gap by 3% on average, while Abbe numbers were about a quarter too high, and absorption near the edge was often only half the measured."}, "notes": ["The onsets share the error of HSE06's gap. In our tests on 150 semiconductors to which it gave 1 to 4 eV, HSE06 missed the measured gap by 0.3 eV on average, and was up to about 1 eV too narrow in ionic ones.", "The remaining notes are on the crystal's structure and ground state.", "The gap in r²SCAN is typically 20 to 30% too narrow, by our tests."], "caution": "Some of these results are doubtful; see the notes after them.", "structure": {"cell": {"a": 5.602, "b": 4.948, "c": 10.236, "beta": 117.98}, "sites": [["Li", "4e", 0.2159, 0.1132, 0.329], ["Li", "4e", 0.2266, 0.6587, 0.5308], ["P", "4e", 0.3059, 0.157, 0.6127], ["P", "4e", 0.3167, 0.6057, 0.2923]], "relaxed_in": "r²SCAN", "starting_structure": "a measured one from the Crystallography Open Database"}, "values": {"refractive_index_at_long_wavelengths": 3.0, "electronic_permittivity": 9.02, "refractive_index_at_589_nm": 3.61, "refractive_index_at_589_nm_by_polarisation": {"at 41° from a": 3.38, "at 13° from c": 3.59, "along b": 3.85}, "birefringence_at_long_wavelengths": 0.163, "birefringence_at_589_nm": 0.466, "abbe_number": null, "onset_of_direct_absorption_at_1_per_μm_eV": 1.89, "onset_above_band_gap_eV": 0.4, "onset_of_direct_absorption_at_10_per_μm_eV": 2.41, "direct_absorption_at_589_nm_per_μm": 1.9, "efficiency_of_an_ideal_solar_cell_0.5_μm_thick_by_direct_absorption_percent": 18.3}, "ground_state": {"method": "r²SCAN", "program": "dft", "energy_above_hull_meV_per_atom": 0, "magnetic_order": "none"}, "notes_on_the_results": {"notes": ["Every transition is moved up by 0.44 eV, which makes the least direct gap 1.79 eV, as in HSE06. The band gap in HSE06 is 1.49 eV, and without phonons nothing is absorbed between the two.", "The transition across r²SCAN's least direct gap, at Γ, is allowed: its Kane energy 2|p|²/m is 1.11 eV, as a mean over polarisations.", "Some polarisation reaches 1 per μm at 1.80 eV, and at 2.15 eV all of them do, a spread of 0.34 eV. The first polarisation lies at 41° from a and the last at 20° from a, 61° apart.", "Up to 9 eV, the mean ε₂, smoothed, has a peak of 11 at 6.2 eV.", "Light of 589 nm lies above the direct gap, so the index there is the real part of a complex one, which we haven't tested and which can change fast with the wavelength. The mean index rises by 0.4854 from 656 to 486 nm, for an Abbe number of 5.4, which doesn't count, since the crystal absorbs at or near those wavelengths.", "Sunlight (AM1.5G) offers 29.5 mA/cm² above the band gap of 1.49 eV, of which a film 500 nm thick on a mirror, with no reflection at its front, absorbs 17.0 by direct transitions. With only the radiative loss of a perfect absorber with that gap, a film's efficiency would be 18.3%. With so indirect a gap a real film also absorbs with a phonon's help, as silicon does, and could be far more efficient."]}, "run_times": {"this_property": ["HSE06 single point with band energies (16 atoms, 64 k-points, bands at 3 k-points): 30 s on 16 vCPUs (AMD EPYC).", "r²SCAN single point with independent-particle optics, 2 runs (16 atoms, 72 k-points): 14 s (1 k-point for the optics, 22 empty bands) and 6.3 min (52 empty bands) on 4 vCPUs (AMD EPYC).", "Together these used 34 vCPU-minutes."]}}